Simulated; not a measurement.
{"formula": "CdGe(PO4)2", "space_group": "C2/m", "property": "effective masses", "method": {"name": "r²SCAN without spin–orbit coupling or phonons, as the bare bands' conductivity masses, averaged over each edge's carriers at 300 K", "program": "The DFT code and BoltzTraP2 26.3.1", "known_error": "In our tests against HSE06 with spin–orbit coupling, r²SCAN's mean masses were 8% off for the electrons of 12 semiconductors and 13% off for the holes of nine, which were mostly too light."}, "notes": ["A carrier's mass is the harmonic mean over directions.", "The distance to the next band is the least at one k-point, among the states within 0.1 eV of the edge.", "Coordinates of k are in the reciprocal axes of the conventional cell.", "The remaining notes are on the crystal's structure and ground state.", "The gap in r²SCAN is typically 20 to 30% too narrow, by our tests."], "structure": {"cell": {"a": 7.776, "b": 5.146, "c": 6.833, "beta": 90.39}, "sites": [["Cd", "2a", 0, 0, 0], ["Ge", "2c", 0, 0, 0.5], ["P", "4i", 0.3528, 0, 0.28], ["O", "4i", 0.2309, 0, 0.4544], ["O", "4i", 0.2734, 0, 0.0797], ["O", "8j", 0.03, 0.2535, 0.7008]], "relaxed_in": "r²SCAN", "starting_structure": "a calculated one, made by putting other elements into a structure from the Materials Project or the Crystallography Open Database and relaxing it with the learned potential PET-OMat"}, "values": {"electron_mass_mₑ": 0.43, "electron_masses_by_direction_mₑ": {"at 10° from [101]": 0.4, "along b": 0.42, "at 2° from [10−1]": 0.47}, "electron_density_of_states_mass_mₑ": 0.43, "effective_density_of_conduction_states_at_300_K_per_cm3": 7e+18, "conduction_bottom_at": "Γ", "distance_to_the_next_conduction_band_eV": 2.72, "hole_mass_mₑ": 1.6, "hole_masses_by_direction_mₑ": {"along b": 1.2, "at 18° from [101]": 1.2, "at 11° from [10−1]": 6.2}, "hole_density_of_states_mass_mₑ": 1.9, "effective_density_of_valence_states_at_300_K_per_cm3": 6.6e+19, "valence_top_at": "zone-boundary point k = (1, 0, 0)", "distance_to_the_next_valence_band_eV": 0.67}, "ground_state": {"method": "r²SCAN", "program": "dft", "energy_above_hull_meV_per_atom": 8, "magnetic_order": "none"}, "run_times": {"this_property": ["r²SCAN single point with band energies (12 atoms, 60 k-points, bands at 105 k-points): 10 s on 4 vCPUs (AMD EPYC).", "r²SCAN single point with band energies, 4 runs (12 atoms, 60 k-points): from 6 s (bands at 255 k-points) to 12 s (bands at 298 k-points) on 16 vCPUs, summing to 31 s.", "BoltzTraP2, band interpolation and Boltzmann transport (12 atoms, 3 bands, 618 irreducible k-points): 10 s on 4 vCPUs (AMD EPYC).", "Together these used 9.6 vCPU-minutes."]}}